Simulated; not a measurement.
{"formula": "TaVSn", "space_group": "Cmcm", "property": "magnetic ground state among collinear orders", "method": {"name": "r²SCAN", "program": "dft", "known_error": "On metals of V to Ni other than oxides and halides in our tests, it told rightly whether a magnet has a net moment or is an antiferromagnet in 82 of 96, made strong magnets' net moments 14% too large on average, and gave moments to 13 of 22 that have no magnetic order. Its competing phases and elements may have used any of our builds. Put on one zero, their energies agreed within 0.13 meV per atom in nine of ten, but about one magnetic run in fifty ended in another state."}, "notes": ["The moments are spins alone, and a site's is that within a sphere whose radius is about 0.4 of its atom's shortest bond.", "The values with spin–orbit coupling rest on a further run, with no atom moved and the spins started along c. All the others leave it out.", "r²SCAN puts grey tin, the reference for Sn, about 0.1 eV per atom too far below white tin, the metal (against the real difference in Mehl et al., arXiv:2010.07168). So a metal's formation energy can be about 0.1 eV too high for each Sn atom, as our fit to measured intermetallics also finds, with a wide scatter. That changes its energy above the hull only where elemental Sn is a competing phase.", "Plain r²SCAN's moments in the antiferromagnetic metals that we tested were about right where the measured ones are large, but 1 to 2 μB too high where those are about 2 μB or less. Plain r²SCAN also gives moments, small or large, to many metals that have no magnetic order.", "r²SCAN's large moments on V made several metals' volumes over 5% too large in our tests."], "caution": "Some of these results are doubtful; see the notes after them.", "values": {"magnetic_order": "antiferromagnetic", "kind_of_order_is_decided_in_this_method": true, "net_moment_μB_per_formula_unit": 0.0, "site_moments_μB": {"Ta": [0.04, -0.04], "V": [1.8, -1.8]}, "with_spin_orbit": {"sizes_of_spin_moments_μB": {"V": 1.8}}, "without_it_on_the_same_k_points": {"sizes_of_spin_moments_μB": {"V": 1.8}}, "list_of_orders": [{"order": "the ground state's order (spins opposed in all of the V–V pairs at 3.16 Å, all at 3.42 Å, half at 5.46 Å and half at 7.07 Å)", "energy_meV_per_magnetic_atom": -52}, {"order": "spins opposed in none of the V–V pairs at 3.16 Å, none at 3.42 Å, all at 5.46 Å and all at 7.07 Å", "energy_meV_per_magnetic_atom": -10.3}, {"order": "spins opposed in all of the V–V pairs at 3.16 Å, none at 3.42 Å, all at 5.46 Å and none at 7.07 Å", "energy_meV_per_magnetic_atom": -1.1}, {"order": "parallel spins", "energy_meV_per_magnetic_atom": 0}]}, "structure": {"cell": {"a": 3.482, "b": 13.645, "c": 4.481}, "sites": [["Ta", "4c", 0, 0.2379, 0.25], ["V", "4c", 0, 0.5754, 0.25], ["Sn", "4c", 0, 0.9081, 0.25]], "relaxed_in": "r²SCAN", "starting_structure": "a calculated one from the Alexandria database"}, "ground_state": {"method": "r²SCAN", "program": "dft", "energy_above_hull_meV_per_atom": 79}, "notes_on_the_results": {"notes": ["By their coarse meshes of k-points, the list's energies can be several meV off.", "Spins are opposed in all of the V–V pairs at 3.04 Å and in all at 3.48 Å. The spins form alternating (112) layers, 1.9 Å apart.", "This is the lowest state found from ten collinear starts. The list's distances and energies, per V, are from rougher runs with fewer k-points, on the structure relaxed from parallel spins. With the two compared states relaxed and with the full k-points, this state lies 72 meV per V below parallel spins. The list leaves out further states, from +14.8 up.", "In its magnetic order, a distortion strains the crystal by up to 0.2%, which is averaged out in the structure that is given."]}}